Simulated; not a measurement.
{"subject": "Segregation of B to the coincidence interface of Mo(110) with Ru(0001)", "series": ["Guests at the coincidence interface of Mo(110) with Ru(0001), in which the guest changes", "B at the interfaces of Mo (bcc), in which the other material or the faces that meet changes"], "method": "Plane-wave PAW r²SCAN, at a cutoff of 450 eV, with no spin–orbit coupling, zero-point energy or entropy. The periodic cell has 154 sites and one guest for every 1.05 nm² of the interface, 9.5 Å from its images. Its size is fixed, and its second interface, whose atoms are held, is 13.3 Å away across the Mo. The learned potential PET-MAD proposed forms at the interface from 84 starts. r²SCAN relaxed 7 of those forms, mostly the likeliest to be lowest. The perfect crystal, in a cell of 128 sites, was searched likewise. The starts had the guest both on sites and in holes, and an atom that it replaces goes to the perfect crystal. A guest beside a vacancy wasn't tried, and a large one may lie lower there. Nor was it tried on the sites of the Ru or inside that, where it may lie lower. Relaxations ran to 0.015 eV/Å, looser than the program's default, on 4 k-points with a Gaussian smearing of 0.25 eV. Each energy is a single point on 24 k-points, at a smearing of 0.15 eV, with a search for lower electronic states, extrapolated to no smearing. In those the program solves a few k-points and interpolates to the rest, which isn't its default, and the search's trials take a coarser mesh. The other cells' meshes are about as dense. The other methods are such single points on r²SCAN's lowest structures, scaled to their own volume of Mo: PBEsol (360 eV, lengths × 0.9932) and RPBE (360 eV, lengths × 1.008). Neighbours are an element's atoms up to 1.25 times as far as its nearest. A segregation energy is a form's energy less that of the guest's lowest form in the perfect crystal, so a negative one means that the interface binds it. Whether the guest would dissolve or precipitate isn't tested.", "known_errors": "In our tests on 6 cases at interfaces, twice the area moved the lowest segregation energy by 0.04 eV on average (8% of the mean size, and at most 0.11 eV), and the change in the work of separation by 0.07 eV on average (8% of the mean size, and at most 0.18 eV). Harder searches on other potentials found a form over 0.05 eV lower, in the bulk or at the interface, in none of 20 random cases, and on the faces in 4 of 20. None of those tests had a compound wire or SiO2. ", "lab_check": "Too few measurements could be compared to pass or fail our segregation energies at interfaces. Against the only one, a loosely measured enthalpy at Al's interface with Al₂O₃, r²SCAN bound the guest too weakly, by 57% of the measured size.", "clean_interface": {"method": "r²SCAN", "surface_cells_of_wire_and_partner": [15, 16], "angle_between_their_shortest_lattice_vectors_deg": 24.7, "wire_strain_percent": 0, "partner_principal_strains_percent": [3.0, 0.9], "wire_thickness_A": 13.3, "partner_thickness_A": 8.6, "wire_atoms_in_a_full_layer": 15, "wire_atoms_added_at_the_interface": 0, "wires_outer_layers": [{"atoms": 15, "spacing_from_the_partners_first_layer_A": 2.27}], "pairs_across_the_interface": {"Mo-Ru": {"shortest_A": 2.43, "within_3.6_A": {"pairs_per_nm2": 51.3, "mean_A": 2.94}}}, "work_of_separation_J_m2": 4.95, "work_of_parting_one_layer_within_the_wire_J_m2": 5.99, "found_by": "learned potentials' searches over translations and the number of the wire's atoms, with the lowest forms relaxed in r²SCAN. The orientation and termination were chosen, and the interface was kept sharp."}, "in_the_perfect_crystal": [{"form": "interstitial", "r²SCAN": {"nearest_site_of_the_clean_cell_A": 1.58, "guest_to_neighbours_A": {"Mo": [1.98, 1.98, 2.2, 2.2, 2.21, 2.21]}, "guest_Voronoi_volume_A3": 9.6, "largest_move_of_the_host_A": 0.41, "guest_Bader_charge_e": -1.09}}, {"form": "in place of Mo", "r²SCAN": {"site_without_the_guest": {"neighbours": "14 Mo at a mean 2.91 Å", "Voronoi_volume_A3": 15.6}, "guest_off_that_site_A": 0.5, "guest_to_neighbours_A": {"Mo": [2.45, 2.45, 2.45, 2.46, 2.62, 3.02, 3.02, 3.03, 3.03]}, "guest_Voronoi_volume_A3": 14.9, "largest_move_of_the_host_A": 0.05, "guest_Bader_charge_e": -0.77, "above_the_lowest_eV": 0.35}}], "at_the_interface": [{"form": "interstitial, on the plane", "such_places_per_nm2": 1.9, "r²SCAN": {"nearest_site_of_the_clean_cell_A": 1.72, "guest_to_neighbours_A": {"Ru": [1.99, 2.07, 2.1], "Mo": [2.12, 2.2, 2.42]}, "guest_Voronoi_volume_A3": 9.7, "largest_move_of_the_host_A": 0.3, "guest_Bader_charge_e": -0.46, "segregation_energy_eV": -1.99}}, {"form": "interstitial, on the plane", "such_places_per_nm2": 0.95, "r²SCAN": {"nearest_site_of_the_clean_cell_A": 1.63, "guest_to_neighbours_A": {"Ru": [2.05, 2.05, 2.09], "Mo": [2.11, 2.21, 2.52, 2.53]}, "guest_Voronoi_volume_A3": 9.8, "largest_move_of_the_host_A": 0.48, "guest_Bader_charge_e": -0.47, "segregation_energy_eV": -1.86}}, {"form": "interstitial, on the plane", "such_places_per_nm2": 1.9, "r²SCAN": {"nearest_site_of_the_clean_cell_A": 1.77, "guest_to_neighbours_A": {"Ru": [1.99, 2.02, 2.15], "Mo": [2.15, 2.22, 2.3]}, "guest_Voronoi_volume_A3": 9.8, "largest_move_of_the_host_A": 0.24, "guest_Bader_charge_e": -0.44, "segregation_energy_eV": -1.79}}, {"form": "interstitial, on the plane", "such_places_per_nm2": 1.9, "r²SCAN": {"nearest_site_of_the_clean_cell_A": 1.8, "guest_to_neighbours_A": {"Ru": [2.01, 2.01, 2.1], "Mo": [2.13, 2.23, 2.28]}, "guest_Voronoi_volume_A3": 9.8, "largest_move_of_the_host_A": 0.3, "guest_Bader_charge_e": -0.43, "segregation_energy_eV": -1.79}}, {"form": "interstitial, on the plane", "such_places_per_nm2": 1.9, "r²SCAN": {"nearest_site_of_the_clean_cell_A": 1.73, "guest_to_neighbours_A": {"Ru": [2.05, 2.08, 2.09], "Mo": [2.1, 2.16, 2.4]}, "guest_Voronoi_volume_A3": 9.7, "largest_move_of_the_host_A": 0.38, "guest_Bader_charge_e": -0.53, "segregation_energy_eV": -1.71}}, {"form": "interstitial, 0.2 Å from the plane, towards the Ru", "such_places_per_nm2": 1.9, "r²SCAN": {"nearest_site_of_the_clean_cell_A": 1.59, "guest_to_neighbours_A": {"Ru": [1.96, 2.03, 2.12], "Mo": [2.12, 2.2, 2.41]}, "guest_Voronoi_volume_A3": 10.0, "largest_move_of_the_host_A": 0.39, "guest_Bader_charge_e": -0.37, "segregation_energy_eV": -1.57}}], "lowest_form": {"segregation_energy_eV": {"r²SCAN": -1.99, "PBEsol": -1.93, "RPBE": -1.76}, "agreement": "The methods agree on the sign. In r²SCAN, PBEsol and RPBE the interface binds the guest. They span 0.23 eV, or 12% of the largest."}, "cohesion": {"method": "The cell is parted between its two materials by 13 Å of vacuum, with a dipole correction, and relaxed. The change in the work of separation is the guest's energy on the faces less that in its lowest form at the interface (Rice and Wang's measure), so a positive one strengthens it and a negative one embrittles it. This is ideal brittle parting, with no plasticity, and it matters only as far as the guest gathers there. r²SCAN relaxed 4 of the potential's forms on the faces. The two materials stay joined at the cell's second interface.", "lab_check": "This sort missed its lab check, of the sign of a guest's effect on adhesion. With the guest in the lowest form that counted on either face, r²SCAN (in some cases r²SCAN+rVV10) had the right sign in 12 of 13 cases where it lowers a measured adhesion, and in 6 of 11 where it raises one (3 of 11 before we found values on oxides' faces unsound, and stopped counting them). With the guest kept on the wire's face those were 9 of 13 and 9 of 11. Most of the measurements are loose, and a bare face can be far more reactive than a real one.", "with_the_guest_on_the_face_of_the_wire": {"form": "added, 1.2 Å beyond the outermost plane of the face of Mo", "r²SCAN": {"guest_to_neighbours_A": {"Mo": [2.08, 2.08, 2.43, 2.44]}, "largest_move_of_the_host_A": 0.14, "guest_Bader_charge_e": -0.75, "change_in_work_function_eV": 0.2, "segregation_energy_eV": -1.73}, "change_in_work_of_separation_eV_per_guest": {"r²SCAN": 0.25, "PBEsol": 0.32, "RPBE": 0.25}, "at_this_coverage": {"r²SCAN": {"J_m2": 0.04, "percent_of_the_clean_work": 0.8}}, "agreement": "The methods agree on the sign. In r²SCAN, PBEsol and RPBE it raises the work of this parting, which isn't the easiest. They span 0.07 eV, or 22% of the largest."}, "with_the_guest_on_the_face_of_the_other_material": {"form": "added, 1.1 Å beyond the outermost plane of the face of Ru", "r²SCAN": {"guest_to_neighbours_A": {"Ru": [2.0, 2.01, 2.01]}, "largest_move_of_the_host_A": 0.15, "guest_Bader_charge_e": 0.03, "change_in_work_function_eV": 0.16, "segregation_energy_eV": -2.1}, "change_in_work_of_separation_eV_per_guest": {"r²SCAN": -0.11, "PBEsol": -0.01, "RPBE": -0.01}, "at_this_coverage": {"r²SCAN": {"J_m2": -0.02, "percent_of_the_clean_work": -0.3}}, "agreement": "In r²SCAN it lowers the work of separation of the interface. In PBEsol and RPBE the value is within 0.05 eV of zero. They span 0.10 eV, or 91% of the largest."}}, "structure": {"about": "The lowest form at the interface, relaxed in r²SCAN, in Å, from the guest outwards. The interface is normal to z.", "cell": [[-5.457, -7.718, 0.0], [11.824, -2.573, 0.0], [-0.055, -0.078, 21.991]], "atoms": "B 0.00 0.00 0.00; Ru -1.01 -1.22 1.21; Ru 1.76 0.01 1.09; Ru -0.66 1.70 1.04; Mo 1.05 1.20 -1.39; Mo -0.79 -1.51 -1.39; Mo -1.74 1.12 -1.25; Mo 1.94 -1.41 -1.23; Ru 0.06 0.21 3.16; Ru 1.33 -2.75 0.95; Ru -3.16 0.44 1.06; Ru 1.88 2.68 0.94; Mo 0.11 -0.16 -3.53; Mo 0.14 3.68 -1.24; Mo -3.50 -1.38 -1.22; Mo 3.68 1.16 -1.26; Ru -0.18 -2.57 3.19; Ru -1.11 -3.85 1.04; Ru 2.28 -1.46 3.20; Ru -2.53 -0.97 3.20; Mo 0.11 -4.01 -1.27; Ru -2.23 1.74 3.16; Ru -3.42 -2.35 1.06; Ru 2.57 1.32 3.17; Ru 3.81 -1.67 1.07; Mo -0.81 2.42 -3.48; Ru 0.28 2.95 3.15; Mo -2.63 -0.15 -3.48; Ru -3.02 3.07 1.04; Mo 2.84 -0.16 -3.49; Ru 4.25 1.09 1.11; Ru -0.52 4.41 1.06; Mo 1.03 -2.74 -3.50; Mo 1.93 2.44 -3.52; Mo -4.44 1.12 -1.21; Mo -2.56 3.80 -1.25; Mo -1.72 -2.74 -3.52; Mo 2.85 3.75 -1.24; Mo 2.79 -4.00 -1.23; Mo 4.70 -1.39 -1.22; Ru -0.86 -1.07 5.25; Mo -3.53 2.42 -3.46; Ru 1.66 0.01 5.25; Ru -0.65 1.68 5.21; Ru -2.70 -3.71 3.20; Ru 2.11 -4.13 3.16; Ru -5.61 -0.58 0.96; Ru -4.72 0.69 3.19; Ru 4.79 -0.34 3.18; Mo 3.74 -2.72 -3.46; Ru -2.05 4.46 3.15; Mo 1.01 1.12 -5.72; Mo -0.81 -1.46 -5.71; Mo -1.72 1.12 -5.70; Ru 1.38 -2.73 5.25; Ru -3.15 0.47 5.27; Ru 1.84 2.73 5.25; Mo 1.92 -1.46 -5.71; Ru -4.99 -2.06 3.14; Mo -4.44 -2.73 -3.47; Mo 4.65 2.41 -3.48; Ru 4.61 -3.04 3.15; Mo -5.35 -0.15 -3.46; Ru 5.06 2.46 3.16; Ru 6.35 -0.49 1.06; Mo 5.57 -0.16 -3.46; Mo -6.29 -1.48 -1.26; Ru -1.12 -3.82 5.26; Ru -3.41 -2.27 5.27; Mo 6.47 1.10 -1.21; Ru 3.88 -1.62 5.26; Ru -2.96 3.18 5.22; Mo 0.09 3.69 -5.70; Ru 4.16 1.18 5.25; Ru -0.44 4.38 5.24; Mo -3.54 -1.45 -5.70; Mo 3.75 1.11 -5.70; Mo 0.11 -4.04 -5.70; Ru 6.63 2.34 1.01; Mo -2.63 3.69 -5.69; Mo -4.45 1.12 -5.69; Ru 0.07 0.34 7.31; Mo 2.83 3.69 -5.71; Mo 4.66 -1.46 -5.69; Mo 2.83 -4.04 -5.70; Ru -5.63 -0.59 5.21; Ru 3.69 -4.33 5.24; Ru -0.25 -2.49 7.35; Ru -2.39 -1.04 7.34; Ru -2.25 1.79 7.35; Ru 2.60 1.28 7.35; Ru 2.28 -1.45 7.43; Mo 0.09 -0.19 -7.93; Ru 7.27 0.83 3.15; Ru 0.26 3.02 7.40; Ru 6.36 -0.46 5.25; Mo -0.82 2.39 -7.92; Ru -8.08 -1.80 1.07; Mo -2.63 -0.18 -7.92; Mo 2.83 -0.19 -7.92; Mo -7.17 -2.73 -3.48; Mo 1.01 -2.77 -7.92; Mo 1.91 2.38 -7.92; Mo 7.38 2.41 -3.46; Mo -1.73 -2.76 -7.92; Mo -6.27 -1.46 -5.69; Mo 6.47 1.11 -5.69; Ru 4.68 -0.26 7.34; Ru -2.71 -3.71 7.43; Ru 2.17 -4.12 7.40; Ru 6.68 2.29 5.21; Ru -2.07 4.45 7.30; Ru -4.68 0.75 7.47; Mo -3.54 2.39 -7.92; Ru -4.98 -2.01 7.33; Mo 3.73 -2.76 -7.92; Ru 4.64 -3.02 7.33; Ru 5.16 2.53 7.31; Mo 4.64 2.38 -7.93; Mo -4.45 -2.76 -7.92; Mo -5.36 -0.19 -7.91; Mo 0.00 -0.39 9.62; Mo 5.56 -0.19 -7.92; Mo -0.88 2.25 9.61; Mo -2.73 -0.21 9.63; Mo 2.78 -0.28 9.65; Mo 1.83 2.29 9.61; Mo 0.96 -2.88 9.61; Mo -1.78 -2.85 9.65; Mo 0.99 1.07 -10.15; Mo -0.82 -1.50 -10.13; Mo -1.73 1.09 -10.15; Ru 7.30 0.82 7.35; Mo 1.90 -1.50 -10.14; Mo -3.59 2.31 9.64; Mo 3.64 -2.86 9.64; Mo 0.09 3.65 -10.15; Mo -3.55 -1.48 -10.13; Mo 4.49 2.22 9.62; Mo 3.72 1.08 -10.13; Mo 0.09 -4.07 -10.15; Mo -4.50 -2.89 9.64; Mo -7.18 -2.76 -7.92; Mo -5.45 -0.33 9.63; Mo 7.37 2.38 -7.92; Mo -2.63 3.67 -10.15; Mo -4.45 1.09 -10.13; Mo 5.57 -0.30 9.63; Mo 2.81 3.65 -10.14; Mo 4.65 -1.49 -10.13; Mo 2.81 -4.06 -10.15; Mo -6.27 -1.48 -10.12; Mo 6.46 1.09 -10.15; Mo 7.28 2.27 9.61; Mo -7.18 -2.78 9.64"}, "run_times": ["relaxations with the learned potential PET-MAD, which propose the guest's sites, 4 runs (128 to 154 atoms): 59 to 380 s each on 16 vCPUs (AMD EPYC).", "r²SCAN relaxation, 14 runs (128 to 155 atoms): 170 to 1,289 s each on 8 vCPUs (AMD EPYC, Intel Xeon).", "r²SCAN single point, with a search for lower electronic states, in the DFT code, 8 runs (128 to 155 atoms): 340 to 3,583 s each on 16 vCPUs (AMD EPYC, Intel Xeon).", "r²SCAN single point, with a search for lower electronic states, in the DFT code (129 atoms): 31 s on one H100.", "r²SCAN single point, with a search for lower electronic states, in the DFT code, 2 runs (128 to 154 atoms): 36 to 91 s each on one H200.", "PBEsol stresses of the perfect crystal, for its lattice, in the DFT code (1 atoms): 5 s on 16 vCPUs (AMD EPYC).", "PBEsol single point, with a search for lower electronic states, in the DFT code, 3 runs (129 to 155 atoms): 440 to 605 s each on 16 vCPUs (AMD EPYC 9755, Intel Xeon).", "PBEsol single point, with a search for lower electronic states, in the DFT code (128 atoms): 25 s on one H200.", "RPBE stresses of the perfect crystal, for its lattice, in the DFT code (1 atoms): 4 s on 16 vCPUs (AMD EPYC).", "RPBE single point, with a search for lower electronic states, in the DFT code, 3 runs (129 to 155 atoms): 276 to 1,498 s each on 16 vCPUs (AMD EPYC 9755, Intel Xeon).", "RPBE single point, with a search for lower electronic states, in the DFT code (128 atoms): 15 s on one H200.", "r²SCAN relaxation (154 atoms): 15 s on one H200.", "r²SCAN relaxation, 6 runs (153 to 155 atoms): 420 to 1,114 s each on 16 vCPUs (AMD EPYC, Intel Xeon).", "r²SCAN single point, with a search for lower electronic states, in the DFT code, in which at least one calculation stopped for want of memory, 3 runs: 180 to 257 s each on 16 vCPUs (Intel Xeon).", "r²SCAN single point, with a search for lower electronic states, in the DFT code, 3 runs (155 atoms): 1,312 to 1,370 s each on 32 vCPUs (AMD EPYC, Intel Xeon).", "PBEsol single point, with a search for lower electronic states, in the DFT code, 4 runs (154 to 155 atoms): 36 to 40 s each on one H100.", "RPBE single point, with a search for lower electronic states, in the DFT code, 4 runs (154 to 155 atoms): 36 to 38 s each on one H100."]}